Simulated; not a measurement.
{"series": "Ti through monolayer 1H-MoS₂ with no defect, under biaxial tension", "what_changes": "the strain", "about": "These values are gathered from the members' own records, and the series may have further members that aren't given here. A pair of members is compared in the methods that have both. The methods disagree on it if two put it in opposite orders, each by more than any stated margin, and it's otherwise too close to tell if one is within that margin. Signs are counted likewise. A percentage is null where the mean size is within the margin. Agreement between methods doesn't show that they're right.", "quantities": [{"quantity": "the barrier for one neutral atom to pass through, from where it lands on the upper face (0 where it falls into the opening; a low one can hide a deep trap, as it leaves out the energy to get away), in eV", "methods_and_checks": ["Plane-wave PAW DFT in our DFT code, on a neutral, free-standing sheet. r²SCAN+rVV10 (in TaS₂ and NbS₂, rev-vdW-DF2) relaxed the minima and paths, which the learned potential PET-MAD-S 1.6 proposed, and the other functionals are single points at its structures. The barriers are unchecked, as we found no measured one for a metal's passage through a known opening. Against related measurements, mostly on supported sheets or bulk crystals, r²SCAN+rVV10 missed two of our marks. Taking a top under the free atom's energy plus 0.3 eV as passable, it gave 4 of 5 reported outcomes (3 of them inferred with DFT's help), but not the only one that was blocked, Au at bilayer silica. For K on graphene it gave a binding 46% (0.46 eV) stronger, and a height just over 7% lower, than those on graphite, against marks of 25% and 7%. It met our marks on 6 bond lengths in graphene's holes (1.2% off on average; 4 are EXAFS fits of N-doped carbon powders) and on adatoms' sites and magnetism (5 of 6 right, but not Co's site). The search can miss a lower path or minimum. A second one, with other random starts and twice the effort, moved 5 of 58 random cases' barriers by over 0.1 eV: one down by 0.4 eV (53%), and four up by 8 to 14%. Another learned potential led DFT to a barrier over 0.1 eV lower in 2 of 27 (by 4 to 5%), and to such a deeper minimum in 1 of 28 (by 7% of its binding). Cells about twice as large moved 10 barriers by 0.05 eV on average (1.5% of their mean, but 45% of the smallest), and their binding energies by up to 7%, though the cases that depend most on the k-mesh weren't among them. In 4 cases VASP, on the same structures, differed by up to 0.02 eV in the barrier (at most 8%) and up to 0.13 eV in the binding energy (29% of that one)."], "members": [{"member": "0%", "note": "In r²SCAN+rVV10 the cell's moment is 4 μB at the upper landing and 0 at the top, so the barrier assumes that the spin changes freely on the way.", "r²SCAN+rVV10": 2.27, "HSE06+rVV10": 1.76, "rev-vdW-DF2": 2.09, "RPBE": 2.44}, {"member": "2%", "note": "In r²SCAN+rVV10 the cell's moment is 4 μB at the upper landing and 0 at the top, so the barrier assumes that the spin changes freely on the way.", "r²SCAN+rVV10": 1.2, "HSE06+rVV10": 0.96, "rev-vdW-DF2": 0.92, "RPBE": 1.16}, {"member": "4%", "note": "In r²SCAN+rVV10 the cell's moment is 4 μB at the upper landing and 2 at the top, so the barrier assumes that the spin changes freely on the way. The finer k-mesh moved r²SCAN+rVV10's barrier from 1.06 to 0.89 eV, so it probably depends on the cell's size too. On that mesh the guest leaves a band partly filled, which at this coverage costs an energy that a lone atom wouldn't pay.", "r²SCAN+rVV10": 0.89, "HSE06+rVV10": 0.76, "rev-vdW-DF2": 0.59, "RPBE": 0.85}, {"member": "6%", "note": "A trap lies on the path, out of which the atom has to climb about 1.1 eV in r²SCAN+rVV10, more than the barrier from above. The highest hop stays outside the sheet, on one face, so the crossing itself is easier than the barrier. A negative barrier means that those single points put the top's structure under the landing's, so that they show no barrier at that structure. The finer k-mesh moved r²SCAN+rVV10's barrier from 0.43 to 0.25 eV, so it probably depends on the cell's size too. On that mesh the guest leaves a band partly filled, which at this coverage costs an energy that a lone atom wouldn't pay.", "r²SCAN+rVV10": 0.25, "HSE06+rVV10": 0.44, "rev-vdW-DF2": -0.01, "RPBE": 0.05}], "agreement": {"margin": 0.1, "all methods": {"on_each_member's_sign": {"agree": 3, "disagree": 0, "too_close_to_tell": 1}, "on_each_pair's_order": {"agree": 6, "disagree": 0}}, "HSE06+rVV10 against r²SCAN+rVV10": {"on_each_member's_sign": {"agree": 4, "disagree": 0}, "on_each_pair's_order": {"agree": 6, "disagree": 0}, "mean_difference": -0.172, "mean_absolute_difference_as_percent_of_the_mean_size": 23.2, "mean_absolute_difference_in_changes_between_members_as_percent_of_their_mean_size": 34.7}, "rev-vdW-DF2 against r²SCAN+rVV10": {"on_each_member's_sign": {"agree": 3, "disagree": 0, "too_close_to_tell": 1}, "on_each_pair's_order": {"agree": 6, "disagree": 0}, "mean_difference": -0.255, "mean_absolute_difference_as_percent_of_the_mean_size": 22.1, "mean_absolute_difference_in_changes_between_members_as_percent_of_their_mean_size": 6.0}, "RPBE against r²SCAN+rVV10": {"on_each_member's_sign": {"agree": 3, "disagree": 0, "too_close_to_tell": 1}, "on_each_pair's_order": {"agree": 6, "disagree": 0}, "mean_difference": -0.0275, "mean_absolute_difference_as_percent_of_the_mean_size": 9.8, "mean_absolute_difference_in_changes_between_members_as_percent_of_their_mean_size": 17.4}}}, {"quantity": "the atom's binding energy in the deepest minimum that was found at the opening with the sheet's atoms in their places, from the free atom (positive where it binds), in eV", "methods_and_checks": ["Plane-wave PAW DFT in our DFT code, on a neutral, free-standing sheet. r²SCAN+rVV10 (in TaS₂ and NbS₂, rev-vdW-DF2) relaxed the minima and paths, which the learned potential PET-MAD-S 1.6 proposed, and the other functionals are single points at its structures. The barriers are unchecked, as we found no measured one for a metal's passage through a known opening. Against related measurements, mostly on supported sheets or bulk crystals, r²SCAN+rVV10 missed two of our marks. Taking a top under the free atom's energy plus 0.3 eV as passable, it gave 4 of 5 reported outcomes (3 of them inferred with DFT's help), but not the only one that was blocked, Au at bilayer silica. For K on graphene it gave a binding 46% (0.46 eV) stronger, and a height just over 7% lower, than those on graphite, against marks of 25% and 7%. It met our marks on 6 bond lengths in graphene's holes (1.2% off on average; 4 are EXAFS fits of N-doped carbon powders) and on adatoms' sites and magnetism (5 of 6 right, but not Co's site). The search can miss a lower path or minimum. A second one, with other random starts and twice the effort, moved 5 of 58 random cases' barriers by over 0.1 eV: one down by 0.4 eV (53%), and four up by 8 to 14%. Another learned potential led DFT to a barrier over 0.1 eV lower in 2 of 27 (by 4 to 5%), and to such a deeper minimum in 1 of 28 (by 7% of its binding). Cells about twice as large moved 10 barriers by 0.05 eV on average (1.5% of their mean, but 45% of the smallest), and their binding energies by up to 7%, though the cases that depend most on the k-mesh weren't among them. In 4 cases VASP, on the same structures, differed by up to 0.02 eV in the barrier (at most 8%) and up to 0.13 eV in the binding energy (29% of that one)."], "members": [{"member": "0%", "note": "In r²SCAN+rVV10 a minimum with an atom of the sheet out of its place lies 0.63 eV deeper.", "r²SCAN+rVV10": 2.44, "HSE06+rVV10": 2.22, "rev-vdW-DF2": 2.72, "RPBE": 2.08}, {"member": "2%", "r²SCAN+rVV10": 2.62, "HSE06+rVV10": 2.55, "rev-vdW-DF2": 2.74, "RPBE": 2.11}, {"member": "4%", "note": "In its deepest minimum the guest has opened a bond of the sheet, and pushed one Mo 1.6 Å from its site. That minimum still counts, as each atom keeps at least half of its bonds. The finer k-mesh moved r²SCAN+rVV10's barrier from 1.06 to 0.89 eV, so it probably depends on the cell's size too. On that mesh the guest leaves a band partly filled, which at this coverage costs an energy that a lone atom wouldn't pay.", "r²SCAN+rVV10": 3.08, "HSE06+rVV10": 3.64, "rev-vdW-DF2": 3.4, "RPBE": 2.45}, {"member": "6%", "note": "In its deepest minimum the guest has opened a bond of the sheet, and pushed one Mo 1.6 Å from its site. That minimum still counts, as each atom keeps at least half of its bonds. The finer k-mesh moved r²SCAN+rVV10's barrier from 0.43 to 0.25 eV, so it probably depends on the cell's size too. On that mesh the guest leaves a band partly filled, which at this coverage costs an energy that a lone atom wouldn't pay.", "r²SCAN+rVV10": 4.39, "HSE06+rVV10": 5.08, "rev-vdW-DF2": 4.6, "RPBE": 3.67}], "agreement": {"margin": 0.1, "all methods": {"on_each_member's_sign": {"agree": 4, "disagree": 0}, "on_each_pair's_order": {"agree": 5, "disagree": 0, "too_close_to_tell": 1}}, "HSE06+rVV10 against r²SCAN+rVV10": {"on_each_member's_sign": {"agree": 4, "disagree": 0}, "on_each_pair's_order": {"agree": 6, "disagree": 0}, "mean_difference": 0.24, "mean_absolute_difference_as_percent_of_the_mean_size": 12.3, "mean_absolute_difference_in_changes_between_members_as_percent_of_their_mean_size": 53.2}, "rev-vdW-DF2 against r²SCAN+rVV10": {"on_each_member's_sign": {"agree": 4, "disagree": 0}, "on_each_pair's_order": {"agree": 5, "disagree": 0, "too_close_to_tell": 1}, "mean_difference": 0.233, "mean_absolute_difference_as_percent_of_the_mean_size": 7.4, "mean_absolute_difference_in_changes_between_members_as_percent_of_their_mean_size": 10.6}, "RPBE against r²SCAN+rVV10": {"on_each_member's_sign": {"agree": 4, "disagree": 0}, "on_each_pair's_order": {"agree": 5, "disagree": 0, "too_close_to_tell": 1}, "mean_difference": -0.555, "mean_absolute_difference_as_percent_of_the_mean_size": 17.7, "mean_absolute_difference_in_changes_between_members_as_percent_of_their_mean_size": 19.0}}}]}